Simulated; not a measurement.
{"formula": "NbFeNiRu", "space_group": "Pmmm", "property": "Bader charges", "method": {"name": "r²SCAN, with Bader's analysis of the density", "program": "our DFT code", "known_error": "In our tests on over 100 crystals, our DFT code's and VASP's mean charges of an element differed by 0.01 e in the median, and by about 0.3 e at most, in perchlorates, where our DFT code's match a calculation with all the electrons."}, "notes": ["A Bader charge is not an oxidation state: in a salt it's usually smaller, and in an alloy it also counts how the atoms share the space.", "Our own script averages the atoms' charges, and gives any maximum of the density on a bond between two like atoms of a non-metal or metalloid to those atoms.", "Electrons between the atoms, as in an electride, count as an atom's unless the density has a maximum there.", "The remaining notes are on the crystal's structure and ground state.", "r²SCAN puts the magnetic metals Cr, Fe and Co too low in energy beside many of their compounds, so one that has been made can seem unstable, most of all where that element is among its competing phases.", "r²SCAN can give a metal moments that are too large, or that the real one lacks, and can choose the wrong order."], "structure": {"cell": {"a": 3.628, "b": 3.763, "c": 3.912}, "sites": [["Nb", "1a", 0, 0, 0], ["Fe", "1g", 0, 0.5, 0.5], ["Ni", "1d", 0.5, 0, 0.5], ["Ru", "1f", 0.5, 0.5, 0]], "relaxed_in": "r²SCAN", "starting_structure": "a calculated one from the Alexandria database"}, "values": {"mean_charges_e": {"Nb": 1.19, "Fe": 0.12, "Ni": -0.5, "Ru": -0.81}, "mean_basin_volumes_Å3": {"Nb": 12.6, "Fe": 11.6, "Ni": 12.6, "Ru": 16.6}}, "ground_state": {"method": "r²SCAN", "program": "our DFT code", "energy_above_hull_meV_per_atom": 70, "magnetic_order": "ferromagnetic"}, "run_times": {"this_property": ["Our DFT code, r²SCAN single point with Bader charges (4 atoms, 3,744 k-points, spin-polarised): 48 s on 16 vCPUs (AMD EPYC)."]}}